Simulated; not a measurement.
{"formula": "RbFe2S3", "space_group": "Cmcm", "property": "phonon spectrum", "method": {"name": "harmonic phonons by finite displacements in r²SCAN", "program": "The DFT code for the forces and phonopy 4.13 for the interpolation, with our own scripts for the force constants and sums", "known_error": "In our tests of r²SCAN on magnetic insulators, mostly with a U, the highest optical frequency at Γ, without any longitudinal shift, was typically 1% from the measured one and at worst 35% (17 crystals), and the entropy, which lacks the spins' part, up to 22% too low (4)."}, "notes": ["The force constants are from frozen waves at 8 distinct wavevectors, on a superlattice that is at least 10 Å across.", "Its magnetic state has less symmetry than its space group, as has any distortion that comes with it, which can split modes, and where it makes two kinds of one named point, the softer is listed.", "The LO–TO splitting is from Born charges and ε∞ found by perturbation theory with PBEsol+U, on the crystal as relaxed in PBEsol+U, with a U of 3.5 eV on Fe, so the longitudinal modes and the highest frequency are less sure than the rest.", "The optical frequencies at Γ are without the shift of the longitudinal modes.", "The sums over the modes are given whether or not the crystal survives to each temperature, and leave out anharmonicity, thermal expansion and the spins' part.", "An instability between the calculated wavevectors could be missed, as could a weak one to a uniform strain.", "The Debye temperature is that of a Debye spectrum with the same mean frequency, and can lie far from the usual one, which rests on the sound waves.", "The dispersion's lines are in the reciprocal axes of the conventional cell, and run from Γ up to the wave that doubles the primitive cell. A point with * is interpolated, which is least sure for the lowest branches, and can make a real mode imaginary. At ζ = 0 the longitudinal modes have their shift for that direction. The moments make some equivalent directions unlike. Each line is only one of those, and its indices don't say which.", "Wavevectors q are in the reciprocal axes of the conventional cell. After ≡ comes the shortest equivalent one.", "The remaining notes are on the crystal's structure and ground state.", "r²SCAN can choose the wrong magnetic order, or give one to a crystal that really has none."], "caution": "The crystal's structure or ground state is in some doubt; see the notes after the results.", "values": {"has_imaginary_modes": false, "highest_frequency_cm-1": 415, "optical_frequencies_at_gamma_cm-1": [35, 58, 60, 62, 66, 67, 72, 98, 101, 112, 127, 136, 139, 151, 153, 155, 202, 214, 214, 291, 292, 303, 306, 307, 322, 322, 326, 331, 345, 368, 392, 403, 408], "highest_longitudinal_frequency_at_gamma_cm-1": 413, "frequencies_at_zone_boundary_cm-1": {"q = (1/2, 1/2, 0)": [25, 36, 42, 52, 53, 58, 58, 60, 68, 71, 97, 99, 112, 125, 141, 142, 151, 153, 157, 202, 213, 213, 290, 293, 303, 305, 306, 322, 322, 327, 330, 344, 379, 392, 401, 415], "q = (1, 0, 0) ≡ (0, 1, 0)": [29, 39, 40, 44, 59, 60, 62, 62, 70, 70, 95, 104, 113, 130, 139, 142, 151, 153, 159, 202, 211, 212, 289, 292, 303, 304, 307, 322, 322, 326, 331, 344, 375, 395, 402, 412], "q = (1/2, 1/2, 1/2)": [47, 47, 57, 57, 61, 61, 67, 67, 87, 87, 94, 94, 107, 107, 150, 150, 152, 152, 166, 166, 209, 209, 296, 296, 302, 302, 319, 319, 324, 324, 347, 347, 388, 388, 393, 393], "q = (1, 0, 1/2)": [49, 49, 56, 56, 57, 57, 72, 72, 83, 83, 97, 97, 114, 114, 148, 148, 149, 149, 168, 168, 209, 209, 295, 295, 301, 301, 319, 319, 324, 324, 346, 346, 387, 387, 394, 394], "q = (0, 0, 1/2)": [50, 50, 58, 58, 60, 60, 67, 67, 80, 80, 89, 89, 110, 110, 149, 149, 151, 151, 165, 165, 210, 210, 298, 298, 302, 302, 319, 319, 324, 324, 348, 348, 387, 387, 394, 394]}, "dispersion_cm-1": {"(ζ, 0, 0)": {"ζ = 0": [0, 0, 0, 35, 58, 60, 62, 66, 67, 84, 98, 101, 112, 127, 136, 139, 151, 153, 155, 202, 213, 214, 292, 298, 303, 306, 307, 322, 322, 326, 331, 345, 383, 392, 403, 408], "ζ = 1/2*": [27, 36, 42, 48, 53, 56, 59, 60, 68, 71, 97, 99, 112, 126, 141, 143, 151, 153, 157, 202, 211, 213, 291, 292, 303, 305, 306, 321, 322, 327, 330, 344, 381, 393, 399, 414], "ζ = 1": [29, 39, 40, 44, 59, 60, 62, 62, 70, 70, 95, 104, 113, 130, 139, 142, 151, 153, 159, 202, 211, 212, 289, 292, 303, 304, 307, 322, 322, 326, 331, 344, 375, 395, 402, 412]}, "(0, ζ, 0)": {"ζ = 0": [0, 0, 0, 35, 58, 60, 66, 67, 72, 78, 98, 103, 112, 127, 136, 139, 151, 153, 155, 202, 213, 214, 291, 292, 303, 306, 307, 322, 322, 326, 331, 346, 368, 392, 408, 413], "ζ = 1/2*": [20, 24, 33, 41, 56, 58, 59, 64, 75, 77, 96, 103, 113, 128, 138, 140, 151, 153, 157, 202, 213, 213, 289, 292, 303, 305, 306, 322, 322, 326, 331, 345, 371, 393, 406, 413], "ζ = 1": [29, 39, 40, 44, 59, 60, 62, 62, 70, 70, 95, 104, 113, 130, 139, 142, 151, 153, 159, 202, 211, 212, 289, 292, 303, 304, 307, 322, 322, 326, 331, 344, 375, 395, 402, 412]}, "(0, 0, ζ)": {"ζ = 0": [0, 0, 0, 35, 58, 60, 62, 67, 71, 72, 98, 101, 112, 127, 136, 139, 151, 153, 155, 202, 213, 214, 291, 292, 304, 306, 307, 322, 322, 331, 345, 361, 368, 392, 403, 408], "ζ = 1/4*": [24, 34, 51, 56, 57, 60, 61, 66, 70, 88, 95, 102, 103, 115, 122, 138, 158, 158, 161, 198, 206, 210, 293, 293, 305, 310, 310, 317, 323, 331, 345, 357, 373, 391, 400, 402], "ζ = 1/2": [50, 50, 58, 58, 60, 60, 67, 67, 80, 80, 89, 89, 110, 110, 149, 149, 151, 151, 165, 165, 210, 210, 298, 298, 302, 302, 319, 319, 324, 324, 348, 348, 387, 387, 394, 394]}}, "density_of_states": {"bin_width_cm-1": 25, "percent_of_modes": [1, 6, 18, 6, 8, 5, 9, 1, 7, 0, 0, 6, 14, 8, 1, 8, 3]}, "mean_frequency_cm-1": 197, "mean_frequency_by_element_cm-1": {"Rb": 59, "Fe": 211, "S": 234}, "debye_temperature_of_the_mean_frequency_K": 378, "widest_gap_cm-1": 75, "branch_groups": [{"branches": 22, "range_cm-1": [0, 214], "kinetic_energy_percent": {"S": 38, "Fe": 35, "Rb": 27}}, {"branches": 10, "range_cm-1": [289, 361], "kinetic_energy_percent": {"S": 71, "Fe": 29}}, {"branches": 4, "range_cm-1": [368, 415], "kinetic_energy_percent": {"S": 64, "Fe": 36}}], "zero_point_energy_meV_per_atom": 36.7, "vibrational_free_energy_meV_per_atom": {"50 K": 36, "100 K": 31, "200 K": 11, "298 K": -19, "600 K": -153, "1000 K": -389}, "vibrational_entropy_J_per_K_mol_atoms": {"50 K": 5.3, "100 K": 12.9, "200 K": 25.0, "298 K": 33.7, "600 K": 50.2, "1000 K": 62.7}, "isochoric_heat_capacity_J_per_K_mol_atoms": {"50 K": 8.0, "100 K": 14.1, "200 K": 20.4, "298 K": 22.6, "600 K": 24.3, "1000 K": 24.7}, "isochoric_specific_heat_at_298_K_J_per_g_K": 0.463, "mean_on_site_force_constant_N_per_m": {"Rb": 19, "Fe": 190, "S": 129}, "rms_displacement_along_one_axis_at_298_K_Å": {"Rb": 0.174, "Fe": 0.122, "S": 0.141}, "rms_displacement_along_one_axis_at_0_K_Å": {"Rb": 0.06, "Fe": 0.048, "S": 0.059}, "rms_displacement_by_axis_at_298_K_Å": {"Rb": {"a": 0.167, "b": 0.188, "c": 0.166}, "Fe": {"a": 0.118, "b": 0.148, "c": 0.095}, "S": {"a": 0.138, "b": 0.163, "c": 0.116}}}, "structure": {"cell": {"a": 9.218, "b": 11.472, "c": 5.496}, "sites": [["Rb", "4c", 0, 0.1707, 0.25], ["Fe", "8e", 0.3553, 0, 0], ["S", "4c", 0, 0.6134, 0.25], ["S", "8g", 0.2257, 0.8911, 0.25]], "relaxed_in": "r²SCAN", "starting_structure": "a measured one from the Crystallography Open Database"}, "ground_state": {"method": "r²SCAN", "program": "dft", "energy_above_hull_meV_per_atom": 0, "magnetic_order": "antiferromagnetic"}, "notes_on_the_results": {"notes": ["The zone's boundary is listed only where a wave doubles the cell. The softest mode there has 42% of its kinetic energy on Fe, 34% on S and 24% on Rb.", "The forces are those of its calculated antiferromagnetic order at 0 K.", "The remaining notes are on the crystal's structure and ground state.", "Without a U, the gap in r²SCAN of a compound with moments on an open d shell can be several times too narrow."]}, "run_times": {"this_property": ["r²SCAN single point, 92 runs (spin-polarised): from 22 s (24 atoms, 64 k-points) to 73 s (48 atoms, 32 k-points) on 16 vCPUs (AMD EPYC), summing to 75 min.", "PBEsol+U single point (24 atoms, 18 k-points, spin-polarised): 25 s on 4 vCPUs (AMD EPYC).", "PBEsol+U single point (24 atoms, 64 k-points, spin-polarised): 16 s on 16 vCPUs (AMD EPYC).", "PBEsol+U relaxation (24 atoms, 18 k-points, spin-polarised, 6 steps): 13 s on 16 vCPUs (AMD EPYC).", "PBEsol+U single point with band energies, 3 runs (24 atoms, 64 k-points, spin-polarised): from 20 s (bands at 30 k-points) to 44 s (bands at 57 k-points) on 16 vCPUs (AMD EPYC), summing to 88 s.", "PBEsol+U DFPT permittivity and Born charges with their ground state (24 atoms, 48 k-points, further k-points of its own for the field's response, spin-polarised): 2.0 min on 16 vCPUs (AMD EPYC).", "phonopy, phonon spectrum and thermal properties from given force constants (12 atoms): 3 s on 4 vCPUs (AMD EPYC).", "phonopy, phonon density of states from given force constants (12 atoms): 2 s on 4 vCPUs (AMD EPYC).", "phonopy, phonon dispersion from given force constants (12 atoms): 2 s on 4 vCPUs (AMD EPYC).", "Together these used 21 vCPU-hours."]}}